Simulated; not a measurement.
{"formula": "Ni3InN", "space_group": "Pm-3m", "property": "plasma frequency and Fermi velocity", "method": {"name": "r²SCAN", "program": "The DFT code and BoltzTraP2 26.3.1", "known_error": "In our tests on 28 metals, its plasma frequencies missed the measured ones by 13% in the median and were mostly too high, most of all in the magnets Fe and FeSn, at 1.7 and 2.6 times the measured."}, "notes": ["BoltzTraP2 interpolated the bands from 330 irreducible k-points. The sums over the Fermi surface are at 300 K, without spin–orbit coupling. The plasma frequency is Drude's, unscreened. All electrons are taken to have one mean free path λ, which isn't calculated. Correlations that make electrons heavier are left out."], "values": {"plasma_frequency_eV": 3.04, "rms_fermi_velocity_1e5_m_per_s": 3.69, "resistivity_times_mean_free_path_1e-16_ohm_m2": 20.5}, "structure": {"cell": {"a": 3.837}, "sites": [["Ni", "3c", 0, 0.5, 0.5], ["In", "1a", 0, 0, 0], ["N", "1b", 0.5, 0.5, 0.5]], "relaxed_in": "r²SCAN", "starting_structure": "a calculated one from the Materials Project"}, "ground_state": {"method": "r²SCAN", "program": "dft", "energy_above_hull_meV_per_atom": 0, "magnetic_order": "none"}, "run_times": {"this_property": ["r²SCAN single point with band energies, 5 runs (5 atoms, 864 k-points): from 5 s (bands at 60 k-points) to 11 s (bands at 320 k-points) on 4 vCPUs, summing to 45 s.", "BoltzTraP2, band interpolation and Boltzmann transport, 3 runs (5 atoms, 3 bands): from 5 s (60 irreducible k-points) to 7 s (330 irreducible k-points) on 4 vCPUs (AMD EPYC), summing to 17 s.", "Together these used 4.1 vCPU-minutes."]}}